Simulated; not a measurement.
{"formula": "Nb4SiTe4", "space_group": "Pbam", "property": "relaxed structure and formation energy", "method": {"name": "r²SCAN+rVV10", "program": "dft", "known_error": "On crystals of molecules or chains in our tests, it missed measured formation enthalpies by 0.07 eV per atom and volumes by 3% on average. Its competing phases and elements may have used any of our builds. Put on one zero, their energies agreed within 0.13 meV per atom in nine of ten, but about one magnetic run in fifty ended in another state."}, "notes": ["A learned potential took the relaxation's first steps, and DFT finished it. No distortion of lower symmetry was looked for, except any that an order of spins or orbitals brings, so the crystal may be unstable against one.", "The values with spin–orbit coupling rest on a further run, with no atom moved. All the others leave it out.", "The hull is built from a list of measured and predicted phases of these elements, in the same method. Most of those were relaxed by a learned potential and then loosely by DFT, which in a few left the potential's cell as it was.", "In our tests the cohesive energies of 22 transition metals missed by 0.4 eV per atom on average, and a compound carries its elements' errors in proportion.", "A label such as Nb1 counts that element's sites, in the structure's order.", "The formation energy is relative to bcc Nb, diamond Si and trigonal Te.", "Our list of phases has no other structure of this formula, so none was compared."], "caution": "Some of these results are doubtful; see the notes after them.", "structure": {"cell": {"a": 10.635, "b": 18.392, "c": 4.834}, "sites": [["Nb", "4g", 0.0623, 0.1202, 0], ["Nb", "4g", 0.2091, 0.965, 0], ["Nb", "4h", 0.1038, 0.89, 0.5], ["Nb", "4h", 0.1913, 0.0605, 0.5], ["Si", "4e", 0, 0, 0.25], ["Te", "4g", 0.1764, 0.8124, 0], ["Te", "4g", 0.1711, 0.6033, 0], ["Te", "4h", 0.1034, 0.2065, 0.5], ["Te", "4h", 0.1432, 0.4385, 0.5]], "relaxed_in": "r²SCAN+rVV10", "before_relaxation": {"source": "a calculated one from the Materials Project", "space_group": "Pbam", "cell": {"a": 10.971, "b": 19.034, "c": 4.861}, "sites": [["Nb", "4g", 0.0635, 0.1167, 0], ["Nb", "4g", 0.2031, 0.9641, 0], ["Nb", "4h", 0.0987, 0.8919, 0.5], ["Nb", "4h", 0.1882, 0.0573, 0.5], ["Si", "4e", 0, 0, 0.25], ["Te", "4g", 0.1676, 0.8161, 0], ["Te", "4g", 0.1787, 0.5975, 0], ["Te", "4h", 0.1065, 0.1994, 0.5], ["Te", "4h", 0.1545, 0.4381, 0.5]]}}, "values": {"formation_energy_eV_per_atom": -0.709, "energy_above_hull_meV_per_atom": 0, "cohesive_energy_eV_per_atom": 5.37, "band_gap_eV": 0.0, "states_at_fermi_level_per_eV_per_atom": 0.13, "unenhanced_sommerfeld_coefficient_mJ_per_K2_per_mol_of_atoms": 0.29, "density_g_per_cm3": 6.39, "volume_Å3_per_atom": 26.26, "magnetic_order": "none", "formation_energy_with_spin_orbit_eV_per_atom": -0.706, "band_gap_with_spin_orbit_eV": 0.0, "states_at_fermi_level_with_spin_orbit_per_eV_per_atom": 0.11, "dimensions_of_bonding": 1, "is_polar": false, "nearest_neighbours_Å": {"Si–Si": 2.42, "Nb–Si": 2.6, "Nb–Te": 2.83}, "neighbours": {"Nb1, Nb2, Nb3 and Nb4": "2 Si at 2.60 to 2.62 Å, 4 Te at 2.83 to 2.93 Å and 6 Nb at 2.99 to 3.28 Å", "Si": "2 Si at 2.42 Å and 8 Nb (4 at 2.60, 2 at 2.61 and 2 at 2.62 Å)", "Te1, Te2, Te3 and Te4": "4 Nb at 2.83 to 2.93 Å"}, "lowest_mixture_of_other_formulas": [{"formula": "NbTe2", "space_group": "C2/m", "share_of_atoms": 0.444, "formation_energy_eV_per_atom": -0.547, "structure_is_from": "the Materials Project"}, {"formula": "Nb5Si3", "space_group": "I4/mcm", "share_of_atoms": 0.296, "formation_energy_eV_per_atom": -0.751, "structure_is_from": "the Materials Project"}, {"formula": "Nb3Te4", "space_group": "P6_3/m", "share_of_atoms": 0.259, "formation_energy_eV_per_atom": -0.561, "structure_is_from": "the Materials Project"}], "energy_above_that_mixture_meV_per_atom": -98}, "notes_on_the_results": {"notes": ["The states at the Fermi level are averaged over about 0.1 eV. Its bands overlap so little that this average may be what gives it most of them, so they and the Sommerfeld coefficient are only rough.", "Through its 4 Te, each Nb shares edges with 4 Nb, and corners with 4 Nb (Nb–Te–Nb 70 to 112°). That count leaves out Si.", "The strongest bonds, judged by their lengths, form chains, and the shortest contact between those is Te–Te at 3.79 Å.", "The relaxed crystal is itself among the listed phases, one from the Materials Project, and the Materials Project or the COD lists a sample in its space group.", "No lower state came from starting with parallel spins.", "It has no gap, as the valence and conduction bands overlap, by at least 0.06 eV.", "With spin–orbit coupling any gap is at most 0.04 eV.", "Its bands, in r²SCAN+rVV10, touch or overlap only slightly, and that functional can close a real gap."]}, "run_times": {"relaxation_and_ground_state": ["The learned potential PET-MAD, first guess at the structure, which DFT may not use (36 atoms): 14 s on 4 vCPUs (Intel Xeon).", "r²SCAN+rVV10 single point, 5 runs (36 atoms): from 16 s (36 k-points, light settings) to 35 s (36 k-points, spin-polarised, light settings) on 16 vCPUs (AMD EPYC), summing to 2.3 min.", "r²SCAN+rVV10 relaxation, 2 runs (36 atoms): 39 s (20 k-points, 7 steps) and 58 s (96 k-points, 4 steps) on 16 vCPUs (AMD EPYC).", "r²SCAN+rVV10 single point with band energies, 3 runs (36 atoms, 60 k-points): from 45 s (bands at 34 k-points) to 90 s (bands at 82 k-points) on 16 vCPUs (AMD EPYC), summing to 3.1 min.", "r²SCAN+rVV10 single point with density of states (36 atoms, 24 k-points, 192-point k-mesh for the density of states): 87 s on 16 vCPUs (AMD EPYC).", "r²SCAN+rVV10+SOC single point with density of states (36 atoms, 24 k-points, 192-point k-mesh for the density of states): 43 min on 16 vCPUs (AMD EPYC).", "r²SCAN+rVV10+SOC single point with band energies (36 atoms, 24 k-points, bands at 15 k-points): 1.9 min on 16 vCPUs (AMD EPYC).", "Together these used 14 vCPU-hours."]}}